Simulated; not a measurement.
{"formula": "Y2Ti2O7", "space_group": "Cmc2_1", "property": "piezoelectric response", "method": {"name": "r²SCAN, from the Berry phases and stresses of strained cells, the Born charges and the vibrations at Γ, at 0 K", "program": "dft", "known_error": "In our tests of r²SCAN on three crystals like wurtzite, d₃₃ was 2 to 20% from the measured one, and a soft crystal's coefficients, or those whose electrons' and atoms' parts largely cancel, can be much further off."}, "notes": ["The coefficients are the independent ones of one domain, in Voigt's notation, with x along a and y in the plane of a and b. e is for a held strain, and d for a free crystal. Both change sign in the inverted crystal.", "The remaining notes are on the crystal's structure and ground state.", "In a wide-gap oxide of Ti, V, Nb, Ta, Mo or W, the gap in r²SCAN is typically 0 to 15% below the measured edge of absorption, by our tests."], "caution": "Some of these results are doubtful; see the notes after them.", "values": {"largest_longitudinal_e_C_per_m2": 2.59, "largest_longitudinal_d_pC_per_N": null, "largest_shear_d_pC_per_N": null, "size_of_hydrostatic_d_pC_per_N": 10.3, "largest_longitudinal_g_mV_m_per_N": 99.0, "largest_thickness_coupling_k2_percent": 14.5, "largest_shear_thickness_coupling_k2_percent": null, "largest_clamped_film_e31f_C_per_m2": 5.01, "largest_harvesting_figure_GPa": 52.3, "e_C_per_m2": {"e15": -1.05, "e24": 2.92, "e31": -0.77, "e32": -0.18, "e33": -2.59}, "d_pC_per_N": null, "elastic_constants_GPa": {"C11": 282, "C12": 121, "C13": 174, "C22": 226, "C23": 95.8, "C33": 193, "C44": 21.5, "C55": 103, "C66": 64.9}}, "structure": {"cell": {"a": 3.704, "b": 25.003, "c": 5.611}, "sites": [["Y", "4a", 0, 0.0472, 0], ["Y", "4a", 0, 0.206, 0.4433], ["Ti", "4a", 0, 0.3377, 0.5011], ["Ti", "4a", 0, 0.4338, 0.0271], ["O", "4a", 0, 0.046, 0.5845], ["O", "4a", 0, 0.1476, 0.0683], ["O", "4a", 0, 0.2771, 0.707], ["O", "4a", 0, 0.2982, 0.235], ["O", "4a", 0, 0.3711, 0.8945], ["O", "4a", 0, 0.4113, 0.3652], ["O", "4a", 0, 0.4789, 0.7551]], "relaxed_in": "r²SCAN", "starting_structure": "a guess, made by putting other elements into another crystal's structure, and relaxing or resizing it with learned potentials"}, "ground_state": {"method": "r²SCAN", "program": "dft", "energy_above_hull_meV_per_atom": 61, "magnetic_order": "none"}, "notes_on_the_results": {"notes": ["Strain coefficients, for a free crystal, as calculated but too unsure to count: d₁₅ = −10.2, d₂₄ = 136, d₃₁ = 11.6, d₃₂ = 4.0 and d₃₃ = −25.9 pC/N.", "The longitudinal e is largest in size along c, at −2.59 C/m². Of that, −0.08 comes from the electrons with the atoms held, and −2.51 from the atoms' shifts.", "A plate's most nearly longitudinal thickness vibration has a coupling k² of up to 14.5%, with the plate's normal along c. Along it, the static permittivity with the cell held is 23.0, and the stiffness against stretching is 193 GPa. A shear thickness vibration's k² is too unsure to count as a result, since a small error in the forces would change it by more than a quarter.", "In a film that its substrate holds in the plane, the transverse coefficient e₃₁,f, which is the charge on its faces for a stretch in the plane, is up to 5.01 C/m² in size, with the film's normal along (x, y, z) = (0.21, 0.93, 0.31). With that normal, e₃₁,f is −5.01 C/m² for a stretch along (x, y, z) = (0.47, −0.37, 0.80), against −1.63 for one across that. Of the −5.01, −0.43 comes from the electrons with the atoms held, and −4.58 from the atoms' shifts, to which the vibration at 52 cm⁻¹ (38% O, 34% Y and 28% Ti, by kinetic energy) gives −3.26. The harvesting figure e₃₁,f²/ε is up to 52.3 GPa, with the normal along (x, y, z) = (0.00, 0.85, 0.53), where e₃₁,f is 4.72 C/m² in size and the film's relative permittivity is 48.2.", "The strain coefficients d are too unsure to count one by one, since together they would change by more than a quarter with C₁₁, C₂₂, … C₆₆ each 1 GPa stiffer and the vibrations stiffer by their likely error. Most of that change comes from the vibrations, the lowest of which is at 52 cm⁻¹. So stiffened, the largest longitudinal d would be 31.9 pC/N and the largest shear coefficient would be 89.2 pC/N. A plate's largest voltage coefficient g is less sensitive, and is 99.0 mV m/N in size, with the field along c. The hydrostatic coefficient, which is the polarisation that an equal pressure on all sides gives, is less sensitive, and is 10.3 pC/N in size. For a field along the polar axis, in whichever sense gives the larger result, the least of the three principal strain coefficients is −11.6 pC/N.", "Those oversensitive figures came out as follows: the shear k² 45.6%, the largest longitudinal d 49.4 pC/N and the largest shear coefficient 135.8 pC/N.", "The remaining notes are on the crystal's structure and ground state.", "The crystal lies 61 meV per atom above another structure of this formula, one built by analogy with a form of Nd₂Ti₂O₇, in space group P2_1.", "Another structure of this formula, a measured one (COD 4030878) in space group Fd-3m, lies 52 meV per atom below the crystal."]}, "run_times": {"this_property": ["r²SCAN DFPT Γ-point phonons, permittivity and Born charges with their ground state (22 atoms, 48 k-points, further k-points of its own for the field's response): 82 s on 16 vCPUs (Intel Xeon).", "r²SCAN DFPT Γ-point phonons with their ground state (22 atoms, 160 k-points): 3.1 min on 16 vCPUs (Intel Xeon).", "r²SCAN single point with Berry-phase polarisation, 7 runs (22 atoms, 245 k-points): 18 to 35 s each on 16 vCPUs, summing to 3.2 min.", "Together these used 2.0 vCPU-hours."]}}